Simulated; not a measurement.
{"formula": "MnAu6Al", "space_group": "I4/mmm", "property": "magnetic ground state among collinear orders", "method": {"name": "r²SCAN", "program": "dft", "known_error": "On metals of V to Ni other than oxides and halides in our tests, it told rightly whether a magnet has a net moment or is an antiferromagnet in 82 of 96, made strong magnets' net moments 14% too large on average, and gave moments to 13 of 22 that have no magnetic order. Its competing phases and elements may have used any of our builds. Put on one zero, their energies agreed within 0.13 meV per atom in nine of ten, but about one magnetic run in fifty ended in another state."}, "notes": ["The moments are spins alone, and a site's is that within a sphere whose radius is about 0.4 of its atom's shortest bond.", "The values with spin–orbit coupling rest on a further run, with no atom moved and the spins started along c. All the others leave it out.", "Moments that are too large can reverse the polarisation's sign, as they do in iron.", "In our tests r²SCAN made most magnetic metals' net moments too large, a few by over half. A weak moment can be several times too large, and even a large one may not be real."], "caution": "Some of these results are doubtful; see the notes after them.", "values": {"magnetic_order": "ferromagnetic", "kind_of_order_is_decided_in_this_method": true, "net_moment_μB_per_formula_unit": 4.17, "magnetisation_T": 0.36, "site_moments_μB": {"Mn": 4.11}, "spin_polarisation_at_fermi_level_percent": -3, "with_spin_orbit": {"sizes_of_spin_moments_μB": {"Mn": 4.09}, "net_spin_moment_μB_per_formula_unit": 4.08}, "without_it_on_the_same_k_points": {"sizes_of_spin_moments_μB": {"Mn": 4.1}, "net_spin_moment_μB_per_formula_unit": 4.11}, "list_of_orders": [{"order": "parallel spins", "energy_meV_per_magnetic_atom": 0}, {"order": "spins opposed in none of the Mn–Mn pairs at 4.58 Å and all at 7.19 Å", "energy_meV_per_magnetic_atom": 13.6}, {"order": "spins opposed in 1/4 of the Mn–Mn pairs at 4.58 Å and 1/4 at 7.19 Å", "energy_meV_per_magnetic_atom": 26}, {"order": "spins opposed in half of the Mn–Mn pairs at 4.58 Å and half at 7.19 Å", "energy_meV_per_magnetic_atom": 33}, {"order": "spins opposed in all of the Mn–Mn pairs at 4.58 Å and half at 7.19 Å", "energy_meV_per_magnetic_atom": 71}]}, "structure": {"cell": {"a": 4.577, "c": 12.843}, "sites": [["Mn", "2a", 0, 0, 0], ["Au", "4e", 0, 0, 0.2495], ["Au", "8g", 0, 0.5, 0.1146], ["Al", "2b", 0, 0, 0.5]], "relaxed_in": "r²SCAN", "starting_structure": "a calculated one from the Alexandria database"}, "ground_state": {"method": "r²SCAN", "program": "dft", "energy_above_hull_meV_per_atom": 28}, "notes_on_the_results": {"notes": ["By their coarse meshes of k-points, the list's energies can be several meV off.", "The polarisation is averaged over about 0.1 eV, and is negative since it favours the minority spin.", "The crystal's relaxation began in space group Fmmm with 8 atoms in the primitive cell, and ended within 0.03 Å of the higher symmetry of space group I4/mmm.", "This is the lowest state found from five collinear starts. The list's distances and energies, per Mn, are from rougher runs with fewer k-points, on the structure relaxed from parallel spins. With the two compared states relaxed and with the full k-points, the best other state lies 32 meV per Mn higher."]}}